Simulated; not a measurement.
{"formula": "U2Co3BeSi4", "space_group": "P-4m2", "property": "magnetic ground state among collinear orders", "method": {"name": "r²SCAN", "program": "dft", "known_error": "On compounds of Ce, Yb and the actinides in our tests, it told rightly whether a magnet has a net moment or is an antiferromagnet in 29 of 41, and gave moments to 30 of 43 that have no magnetic order. Its competing phases and elements may have used any of our builds. Put on one zero, their energies agreed within 0.13 meV per atom in nine of ten, but about one magnetic run in fifty ended in another state."}, "notes": ["The moments are spins alone, and a site's is that within a sphere whose radius is about 0.4 of its atom's shortest bond.", "A label such as Co1 counts that element's sites, in the structure's order.", "The values with spin–orbit coupling rest on a further run, with no atom moved and the spins started along c. All the others leave it out. A small change in an actinide's spin doesn't show that the coupling matters little.", "r²SCAN puts the magnetic metals Cr, Fe and Co too low in energy beside many of their compounds, so one that has been made can seem unstable, most of all where that element is among its competing phases.", "A partly filled 5f shell has several states in r²SCAN, and a calculation can end in one that is up to 0.1 eV per atom above the lowest, with another gap and another ranking of the magnetic orders. In our tests, r²SCAN's volumes for metals with moments on uranium ran from 4% too small to 7% too large.", "The moments on uranium are the spins alone, without the orbital moment, which opposes the spin and is usually as large or larger. The real moments on uranium, and their order, may be quite different, and in many such metals they vanish.", "Plain r²SCAN's moments in the antiferromagnetic metals that we tested were about right where the measured ones are large, but 1 to 2 μB too high where those are about 2 μB or less. Plain r²SCAN also gives moments, small or large, to many metals that have no magnetic order.", "DFT can miss strong correlation in the 5f bands of uranium, so the real states at the Fermi level may be quite different."], "caution": "Some of these results are doubtful; see the notes after them.", "values": {"magnetic_order": "antiferromagnetic", "kind_of_order_is_decided_in_this_method": true, "net_moment_μB_per_formula_unit": 0.0, "site_moments_μB": {"U": [1.77, -1.77, 1.69, -1.69], "Co1": [0.86, -0.86], "Co2": [0.25, -0.25, 0.17, -0.17]}, "with_spin_orbit": {"sizes_of_spin_moments_μB": {"U": 1.46, "Co": {"from": 0.15, "to": 0.83}}}, "without_it_on_the_same_k_points": {"sizes_of_spin_moments_μB": {"U": 1.72, "Co": {"from": 0.17, "to": 0.86}}}, "list_of_orders": [{"order": "the ground state's order (spins opposed in 1/4 of the Co1–U pairs at 3.09 Å, half of the U–U pairs at 5.46 Å and all at 5.50 Å)", "energy_meV_per_magnetic_atom": -4.6}, {"order": "spins opposed in 3/4 of the Co1–U pairs at 3.09 Å, half of the U–U pairs at 5.46 Å and all at 5.50 Å", "energy_meV_per_magnetic_atom": -3.0}, {"order": "spins opposed in all of the Co1–U pairs at 3.09 Å, all of the U–U pairs at 5.46 Å and none at 5.50 Å", "energy_meV_per_magnetic_atom": -2.8}, {"order": "spins opposed in all of the Co1–U pairs at 3.09 Å, none of the U–U pairs at 5.46 Å and none at 5.50 Å", "energy_meV_per_magnetic_atom": 0}]}, "structure": {"cell": {"a": 3.904, "c": 9.427}, "sites": [["U", "2g", 0, 0.5, 0.2492], ["Co", "1a", 0, 0, 0], ["Co", "2g", 0, 0.5, 0.6285], ["Be", "1b", 0.5, 0.5, 0], ["Si", "1c", 0.5, 0.5, 0.5], ["Si", "1d", 0, 0, 0.5], ["Si", "2g", 0, 0.5, 0.8689]], "relaxed_in": "r²SCAN", "starting_structure": "a calculated one from the Alexandria database"}, "ground_state": {"method": "r²SCAN", "program": "dft", "energy_above_hull_meV_per_atom": 56}, "notes_on_the_results": {"notes": ["By their coarse meshes of k-points, the list's energies can be several meV off.", "Spins are opposed in 1/4 of the Co1–U pairs at 3.05 Å and in half of the Co1–Co1 pairs at 3.90 Å.", "This is the lowest state found from ten collinear starts. The list's distances and energies, per magnetic atom, are from rougher runs with fewer k-points, on the structure relaxed from parallel spins. With the two compared states relaxed and with the full k-points, this state lies 11.5 meV per magnetic atom below the state that parallel spins led to. Some spins of a parallel start turned over by themselves, so there is no relaxed parallel state to compare with. The list leaves out further states, from +18.1 up. The atoms that count as magnetic here are all of the U and 1/3 of the Co.", "In its magnetic order, a distortion strains the crystal by up to 0.5% and shifts atoms by up to 0.04 Å, which is averaged out in the structure that is given."]}}